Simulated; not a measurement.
{"formula": "Zr3Ir2PtAl3", "space_group": "P-62m", "property": "optical response and colour of a metal", "method": {"name": "r²SCAN", "program": "dft", "known_error": "In our tests on 21 metals, its reflectance near 633 nm missed the measured one by 4 percentage points in the median, but by 19 to 28 in copper, TiN and AuAl₂, and in an earlier test by 38 in VN."}, "notes": ["The spectrum is that of independent particles, without local fields or spin–orbit coupling. The free electrons' damping isn't calculated, but taken as 0.1 eV. The transitions between bands are smeared by 0.1 eV, and their lifetimes, which would smooth peaks and dips, are left out.", "A reflectance is a flat surface's at normal incidence, and the colour is that of its mirror reflection in daylight. They and ε are means over polarisations. The film is free-standing and has that mean ε, and the sunlight is AM1.5G. The sphere is far smaller than the wavelength, and a value for a range is a mean over photon energy.", "The lowest plasmon is taken as the first energy at which ε₁ rises through zero with an ε₂ under 2, or under 5 if that zero is sharp. The strongest peak of energy loss can lie far higher. Over 8 eV ε₁ often grazes zero, so the plasmon can be many eV wide, and another zero could have counted. Its energy hasn't been tested against measurement."], "values": {"unscreened_plasma_energy_of_free_electrons_eV": 3.83, "least_unscreened_plasma_energy_over_polarisations_eV": 2.06, "polarisation_of_plasmon_and_onset": "along c", "lowest_plasmon_eV": 16.9, "interband_onset_eV": null, "reflectance_percent": {"450 nm": 51, "550 nm": 57, "633 nm": 57, "650 nm": 56}, "permittivity_at_633_nm": {"ε1": 7.9, "ε2": 29}, "interband_ε2": {"0.5 eV": 50, "0.75 eV": 25, "1 eV": 19, "1.25 eV": 23, "1.5 eV": 26, "2 eV": 29, "3 eV": 16, "5 eV": 10}, "colour_CIELAB": {"L*": 80, "a*": -2, "b*": 5, "C*": 6}, "sunlight_absorbed_by_an_opaque_piece_percent": 44, "daylight_through_a_10_nm_film_percent": 17, "width_of_hyperbolic_range_eV": 0.0, "absorption_of_a_small_sphere_in_water_um2_per_um3": {"400 to 700 nm": 12, "700 to 1350 nm": 4.5}, "mean_interband_ε2_from_800_to_2500_nm": 27}, "structure": {"cell": {"a": 7.128, "c": 3.571}, "sites": [["Zr", "3f", 0.4074, 0, 0], ["Ir", "2d", "1/3", "2/3", 0.5], ["Pt", "1a", 0, 0, 0], ["Al", "3g", 0.7416, 0, 0.5]], "relaxed_in": "r²SCAN", "starting_structure": "a calculated one from the Open Quantum Materials Database"}, "ground_state": {"method": "r²SCAN", "program": "dft", "energy_above_hull_meV_per_atom": 9, "magnetic_order": "none"}, "notes_on_the_results": {"notes": ["The free electrons' plasma energy is 3.83 eV (2.1 across c and 6.0 along c). The plasmon is given for light polarised along c, where the crystal conducts best. That polarisation's ε₁ first rises through zero at 1.24 eV, but with an ε₂ of 11 that is too damped to count as a plasmon. The lowest zero that is sharp, or has little loss, is the plasmon at 16.90 eV.", "Up to 8 eV, the mean ε₂ of the transitions between bands has a local peak of 29 at 2.0 eV. For light polarised along c, the ε₂ of the transitions between bands is already over 1 at 0.3 eV, the lowest energy that is looked at, so no onset is given. A clear window, in which it stays under 1 just above the plasmon, is looked for only where the plasmon lies under 5 eV.", "At 633 nm, depending on the polarisation, it reflects 55% across c and 59% along c, a contrast of 4 points.", "The absorption of a small sphere of it in water has no strong, clear peak between 0.5 and 5 eV, but rises to 49 μm² per μm³ by 5 eV. The sphere's plasmon needs ε₁ near −3.5 and a small ε₂.", "From 0.3 eV, the lowest energy that is looked at, to 1.24 eV, ε₁ is negative for one polarisation and positive for another, and that is the widest of several such stretches. But to count as hyperbolic it has to be larger in size than ε₂ in both, and no such range is 0.05 eV wide. Within that stretch it comes nearest at 1.12 eV, where ε is 21 + 25i across c and −8.8 + 10i along c."]}, "run_times": {"this_property": ["r²SCAN single point with independent-particle optics (9 atoms, 432 k-points, 128 bands, k·p interpolation between the k-points): 89 s on 4 vCPUs (AMD EPYC)."]}}